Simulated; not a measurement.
{"material": "amorphous Si₅₈Al₃₀Zr₁₂ oxynitride with 35% N", "nominal_atomic_percent": {"Al": 11.65, "N": 21.4, "O": 39.75, "Si": 22.53, "Zr": 4.66}, "how_its_cells_were_made": "The learned potential PET-MAD-S 1.6 cooled 6 melts of about 102 atoms (starting temperature 3600 to 4300 K) at 80 to 94 K/ps, with its pressure corrected to DFT's, to 45% of their starting temperature, and then to 300 K in a few ps. VASP, in r²SCAN+rVV10 without spin, then relaxed each glass's atoms and volume at 0 K. Springs kept the hot anions from pairing. So fast a quench leaves more disorder than a real glass has, and the composition may really crystallise or unmix.", "cell": "Number 1 of 6. One cell's values scatter about the glass's.", "atoms_in_the_cell": {"Al": 12, "N": 22, "O": 41, "Si": 23, "Zr": 5}, "structure": {"method": "A learned potential's quench, last relaxed in r²SCAN+rVV10 by our DFT code.", "cubic_cell_side_angstrom": 10.813, "positions_angstrom": {"Al": [[0.59, 6.22, 4.92], [9.72, 7.9, 3.66], [2.91, 10.39, 2.39], [6.39, 1.33, 3.42], [1.47, 3.37, 0.7], [7.16, 10.65, 0.69], [3.48, 5.14, 4.24], [2.3, 10.12, 9.96], [0.53, 0.27, 1.47], [5.98, 6.0, 2.51], [3.19, 2.64, 8.72], [4.38, 7.51, 4.97]], "N": [[5.88, 5.25, 7.74], [3.91, 3.38, 4.12], [6.38, 7.71, 1.89], [5.53, 1.28, 5.12], [1.74, 3.65, 9.76], [3.21, 3.74, 1.29], [7.82, 9.07, 10.79], [5.77, 0.11, 8.08], [3.53, 5.94, 10.33], [2.65, 1.41, 2.57], [10.1, 7.68, 10.09], [9.26, 10.32, 8.11], [10.64, 2.26, 6.35], [4.81, 3.37, 9.75], [3.13, 4.51, 7.85], [5.74, 4.76, 1.19], [0.77, 10.54, 9.15], [0.88, 10.33, 6.32], [9.49, 5.16, 8.98], [7.91, 7.37, 8.1], [2.33, 1.42, 5.23], [9.79, 2.65, 9.13]], "O": [[4.02, 5.95, 5.8], [6.54, 2.63, 7.48], [1.74, 2.01, 7.84], [7.29, 3.71, 9.65], [4.28, 9.45, 2.24], [9.76, 6.18, 4.11], [10.05, 10.22, 0.68], [8.23, 8.34, 4.34], [9.74, 8.11, 1.99], [0.29, 1.84, 0.7], [6.25, 7.33, 6.01], [7.79, 6.46, 10.66], [0.04, 0.94, 3.07], [1.16, 6.02, 8.79], [4.57, 6.39, 3.52], [8.06, 1.18, 0.1], [2.11, 8.12, 9.9], [0.39, 8.19, 7.75], [5.63, 8.82, 4.29], [5.25, 2.01, 2.19], [3.92, 9.39, 9.53], [5.49, 7.7, 10.11], [0.2, 4.84, 6.02], [1.96, 10.23, 0.91], [9.21, 3.75, 4.37], [1.76, 9.97, 3.66], [6.71, 10.46, 2.5], [8.71, 3.73, 0.7], [3.41, 0.91, 9.52], [4.15, 2.1, 6.97], [7.28, 5.38, 3.51], [7.71, 2.26, 2.64], [0.39, 8.06, 4.79], [0.24, 4.21, 1.64], [8.07, 5.46, 6.07], [0.73, 3.07, 3.91], [7.24, 9.79, 6.24], [1.93, 5.77, 4.05], [5.6, 0.12, 0.01], [3.94, 7.19, 8.03], [2.99, 8.49, 5.4]], "Si": [[8.91, 3.88, 9.85], [3.77, 2.71, 2.5], [0.09, 9.82, 7.79], [1.47, 1.55, 3.76], [9.47, 8.69, 0.52], [5.69, 1.35, 6.9], [4.22, 5.68, 7.39], [3.89, 7.59, 9.64], [1.58, 9.25, 5.11], [8.85, 6.65, 9.39], [2.44, 5.12, 9.28], [7.08, 6.29, 7.08], [0.74, 7.54, 9.2], [5.76, 9.07, 2.63], [4.33, 4.55, 0.24], [8.46, 5.23, 4.52], [6.04, 3.75, 8.59], [4.79, 0.02, 9.45], [3.93, 2.1, 5.28], [1.2, 1.24, 6.51], [6.98, 8.62, 5.25], [10.62, 3.43, 5.22], [6.79, 7.68, 0.25]], "Zr": [[9.85, 2.88, 2.25], [7.5, 9.49, 8.21], [0.29, 3.74, 8.07], [6.72, 3.0, 0.85], [9.82, 0.76, 9.74]]}}, "density": {"method": "The volume that VASP's r²SCAN+rVV10 gave after the learned potential's quench.", "known_error": "It was 4% from the measured density (root mean square) in 45 oxide glasses and dense films.", "g_per_cm3": 3.14}, "thermal_conductivity": {"method": "Calculated by the harmonic theory of Allen and Feldman, in r²SCAN+rVV10 without spin, by our plane-wave PAW DFT code. That relaxed the cell's atoms again at its volume, to 0.003 eV/Å, and found its force constants by perturbation theory, at 500 eV and Γ. They were interpolated to 4×4×4 wavevectors, with the long-ranged forces of the Born charges. A mode's diffusivity sums its couplings to the others by the heat flux, and we gave that sum's delta function a Gaussian's standard deviation of 1.5 meV, which is four spacings of the lower half of the modes. The modes have Bose–Einstein statistics, and the structure is frozen at every temperature. Anharmonicity, the long free paths of sound waves, any electrons' heat and a film's interfaces are left out.", "known_error": "It usually reads low, and it failed its check on films. For about 55 bulk oxide glasses at room temperature, it gave a median 0.8 of the measured value, and 0.65 to 1.1 for eight in ten. About a quarter of those were measured as diffusivities, which we multiplied by our own heat capacities. For 19 oxide and nitride films the median was 0.8 too, but that range was 0.5 to 1.6, and it predicted the changes between one laboratory's films no better than assuming none. In–Zn and In–Ga–Zn oxides read 0.45 to 0.75, and no oxide of Hf or Zr could be checked. Other temperatures are nearly unchecked, and the cold values can be much lower still, as Si₃N₄'s was at 100 K.", "at_300_k_w_per_m_k": 1.04, "along_x_y_and_z_at_300_k_w_per_m_k": [1.07, 1.0, 1.03], "by_temperature_w_per_m_k": {"100 K": 0.449, "150 K": 0.667, "200 K": 0.828, "250 K": 0.947, "300 K": 1.04, "400 K": 1.15, "500 K": 1.23, "600 K": 1.27}}, "dielectric_response": {"method": "Perturbation theory in r²SCAN+rVV10 by our DFT code, on a shifted 2×2×2 mesh, with the ions' part from the harmonic modes at Γ. One soft mode can dominate that part in a cell.", "known_error": "These weren't themselves checked against measurements. In 356 oxide cells both constants were a median 2% above those of a method in VASP, whose static constant erred by about 25% against measured oxides. That one was 1.6 to 1.8 times too high for five of nine films with much La or Zr, and only 0.4 to 0.6 of the four highest measured constants, those of Nb₂O₅, SrTa₂O₆, LaLuO₃ and a bismuth borate.", "electronic_dielectric_constant": 3.31, "static_dielectric_constant": 8.4, "mean_born_charges_e": {"Al": 2.86, "N": -2.33, "O": -1.94, "Si": 3.22, "Zr": 4.46}}, "run_times": ["r²SCAN+rVV10 relaxation, perturbation theory with a field and Allen–Feldman sums in our DFT code (103 atoms): 420 s on 16 vCPUs (AMD EPYC)."]}